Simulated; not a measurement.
{"material": "amorphous Ti₆₂Hf₃₀Ta₈ oxide", "family": "optical oxide films and glasses", "design": {"base": "Ti", "second": "Hf", "second_percent": 30, "third": "Ta", "third_percent": 8, "fourth": null, "fourth_percent": 0}, "nominal_atomic_percent": {"Hf": 9.87, "O": 67.11, "Ta": 2.63, "Ti": 20.39}, "method": "One cell of this glass, which learned potentials quenched from the melt and DFT then relaxed. One cell's values scatter about the glass's. Springs kept the hot anions from pairing. So fast a quench leaves more disorder than a real glass has, and the composition may really crystallise or unmix. VASP then calculated the cells in r²SCAN+rVV10 at one k-point, without spin. A cell counts as relaxed if no force is over 0.15 eV/Å. A learned potential proposes how the ions follow a strain or a field, and directions in which it slides are pinned. That can leave one cell's modulus a fifth too high. The moduli are Voigt's averages, an upper bound. Neighbours are counted within 1.32 times the cation's usual distance to its three nearest anions, and their means are over the cations. The mean bond length averages each kind of bond's median. The formation energy is from the elements' crystals and molecules, whose runs had their own cutoff and k-meshes, with no correction. The electrons' responses are plain r²SCAN's. The spectrum is of independent electrons on a finer mesh, with the empty bands raised by HSE06's shift. Tauc's line is fitted where α is 30,000 to 200,000 per cm, and no gap is given where it ends well below the cells' lowest transitions. The index is at 633 nm, from ε∞ in a finite field, with that spectrum's dispersion.", "check_against_measurements": {"summary": "Against measurements on dense films and bulk glasses of oxides and oxynitrides, this method's mean error, and its root-mean-square error in a change, were: density 1% low and 5% (45 cases); Young's modulus 18% low and 21% (29 cases); index 1% high and 3% (34 cases); dielectric constant κ 3% low and 37% (76 cases); Tauc gap 13% low and 23% (31 cases, and 1 with no value). Over amorphous materials of all sorts, they were 1% high and 2% for 50 bond lengths, and 1% high and 13% for 53 coordination numbers. No formation energy or thermal conductivity was compared.", "properties": {"density": {"bar": "met", "least_change_taken_as_resolved": "12%"}, "Young's modulus": {"bar": "missed, with an error in a change of 21% (23% among films), against a bar of 11% and 64% for predicting no change", "least_change_taken_as_resolved": "26%"}, "refractive index": {"bar": "missed, with an error in a change of 4.1% among films, against a bar of 3.5% and 19% for predicting no change", "least_change_taken_as_resolved": "7%"}, "dielectric constant κ": {"bar": "missed, with an error in a change of 37% (45% among films), against a bar of 15% and 90% for predicting no change", "least_change_taken_as_resolved": "57%"}, "Tauc gap": {"bar": "missed, with an error in a change of 23%, against a bar of 9% and 39% for predicting no change", "least_change_taken_as_resolved": "26%"}, "mean bond length": {"bar": "missed, with an error in a change of 2.7% among films, against a bar of 2% and 22% for predicting no change", "least_change_taken_as_resolved": "4%"}, "mean coordination number": {"bar": "missed, with an error in a change of 13% (15% among films), against a bar of 10% and 69% for predicting no change", "least_change_taken_as_resolved": "17%"}}}, "atoms_in_the_cell": {"Hf": 10, "O": 65, "Ta": 2, "Ti": 20}, "density_g_per_cm3": 6.188, "youngs_modulus_gpa": 128.666, "mean_coordination": 6.125, "mean_bond_length_angstrom": 2.013, "formation_energy_ev_per_atom": -3.403, "static_dielectric_constant": 25.731, "refractive_index": 2.335, "tauc_gap_ev": 3.862, "bulk_modulus_gpa": 124.225, "shear_modulus_gpa": 48.466, "electronic_dielectric_constant": 5.161, "hse06_gap_between_levels_at_gamma_ev": 3.5, "failures": [], "structure_from_the_learned_potential": {"cubic_cell_side_angstrom": 10.364, "positions_angstrom": {"Hf": [[1.824, 4.808, 7.404], [2.246, 8.722, 6.351], [2.814, 2.34, 9.225], [6.494, 6.204, 5.577], [7.391, 9.335, 6.698], [9.361, 6.86, 7.366], [4.515, 6.947, 8.084], [5.203, 3.407, 7.053], [7.857, 2.196, 9.383], [9.869, 8.527, 4.507]], "O": [[4.588, 2.454, 5.301], [0.86, 2.05, 4.66], [1.726, 2.279, 7.341], [1.645, 5.748, 4.057], [7.859, 7.963, 0.803], [8.358, 7.702, 5.714], [8.413, 5.3, 1.053], [9.452, 1.157, 2.715], [3.608, 8.563, 1.947], [5.58, 5.373, 7.364], [5.869, 10.038, 2.681], [3.221, 0.735, 3.668], [6.586, 3.93, 5.411], [9.995, 9.761, 0.407], [3.768, 8.867, 7.804], [7.188, 3.281, 2.347], [2.58, 4.027, 5.59], [1.356, 2.655, 1.332], [5.687, 5.398, 0.709], [6.085, 7.731, 6.945], [0.991, 1.284, 9.548], [8.284, 5.985, 9.102], [0.346, 5.918, 8.503], [7.306, 5.753, 3.642], [7.042, 2.697, 7.529], [8.609, 8.472, 8.303], [8.926, 10.158, 5.426], [1.142, 9.708, 4.71], [7.306, 1.451, 4.097], [3.126, 0.361, 6.21], [1.589, 0.312, 1.934], [3.474, 1.097, 0.298], [9.118, 3.647, 8.47], [7.689, 0.631, 0.618], [6.413, 8.005, 4.328], [5.79, 10.273, 5.941], [9.441, 1.964, 6.527], [3.602, 3.572, 0.628], [8.373, 9.193, 3.059], [9.326, 2.838, 0.369], [3.115, 5.876, 1.994], [10.309, 4.45, 2.876], [1.428, 4.021, 9.426], [8.162, 5.425, 6.613], [0.153, 4.537, 6.19], [0.958, 8.117, 2.799], [3.27, 6.389, 9.846], [9.362, 6.842, 3.212], [3.584, 4.068, 8.188], [4.445, 1.728, 8.079], [6.432, 10.09, 8.39], [0.48, 7.59, 6.075], [8.974, 3.403, 4.565], [8.94, 0.629, 8.687], [5.539, 7.478, 9.811], [2.678, 3.282, 3.351], [4.541, 6.005, 4.964], [2.724, 6.641, 7.105], [4.985, 2.075, 2.358], [0.712, 5.746, 0.782], [6.167, 2.905, 10.112], [5.743, 7.364, 2.176], [0.94, 9.838, 7.446], [5.063, 4.332, 3.157], [3.426, 8.586, 4.539]], "Ta": [[0.075, 1.325, 0.998], [3.042, 1.81, 2.006]], "Ti": [[9.358, 1.509, 4.672], [5.909, 2.825, 3.966], [9.74, 4.796, 9.806], [0.332, 1.066, 7.8], [2.416, 5.043, 0.356], [8.445, 3.61, 6.488], [8.499, 9.536, 9.935], [5.51, 3.632, 1.22], [7.564, 7.519, 2.781], [0.681, 6.263, 2.583], [2.196, 9.415, 3.18], [8.407, 4.553, 2.773], [0.785, 3.963, 4.545], [2.752, 1.803, 5.245], [4.853, 0.022, 7.463], [4.318, 7.095, 1.028], [7.506, 0.432, 2.526], [3.488, 4.989, 3.937], [7.105, 6.472, 0.003], [4.968, 8.691, 3.45]]}}, "structure_relaxed_by_dft": {"cubic_cell_side_angstrom": 10.36, "positions_angstrom": {"Hf": [[1.815, 4.797, 7.407], [2.235, 8.713, 6.35], [2.822, 2.337, 9.211], [6.502, 6.189, 5.588], [7.347, 9.306, 6.627], [9.362, 6.885, 7.359], [4.502, 6.936, 8.091], [5.242, 3.413, 7.082], [7.87, 2.219, 9.403], [9.86, 8.487, 4.485]], "O": [[4.588, 2.485, 5.319], [0.863, 2.043, 4.637], [1.723, 2.283, 7.338], [1.633, 5.73, 4.079], [7.814, 7.948, 0.8], [8.354, 7.67, 5.692], [8.404, 5.285, 1.026], [9.452, 1.13, 2.702], [3.592, 8.563, 1.978], [5.615, 5.368, 7.415], [5.877, 10.024, 2.693], [3.25, 0.707, 3.663], [6.613, 3.92, 5.427], [9.937, 9.77, 0.414], [3.776, 8.856, 7.777], [7.194, 3.325, 2.36], [2.537, 4.002, 5.579], [1.395, 2.656, 1.339], [5.674, 5.435, 0.762], [6.068, 7.714, 6.939], [1.012, 1.279, 9.548], [8.325, 6.023, 9.095], [0.359, 5.921, 8.483], [7.282, 5.766, 3.645], [7.08, 2.701, 7.54], [8.591, 8.509, 8.261], [8.911, 10.133, 5.393], [1.12, 9.702, 4.697], [7.311, 1.464, 4.071], [3.099, 0.363, 6.203], [1.604, 0.306, 1.921], [3.501, 1.089, 0.285], [9.144, 3.642, 8.485], [7.612, 0.631, 0.588], [6.405, 8.013, 4.367], [5.752, 10.265, 5.889], [9.439, 1.949, 6.5], [3.626, 3.562, 0.621], [8.354, 9.175, 3.052], [9.337, 2.825, 0.403], [3.072, 5.876, 2.008], [10.317, 4.452, 2.861], [1.444, 4.02, 9.421], [8.164, 5.427, 6.64], [0.128, 4.515, 6.201], [0.95, 8.1, 2.802], [3.284, 6.374, 9.853], [9.352, 6.806, 3.17], [3.584, 4.062, 8.168], [4.458, 1.738, 8.074], [6.427, 10.093, 8.324], [0.481, 7.582, 6.059], [8.989, 3.405, 4.554], [8.94, 0.658, 8.701], [5.52, 7.493, 9.832], [2.713, 3.255, 3.358], [4.546, 5.939, 5.013], [2.72, 6.625, 7.109], [5.026, 2.068, 2.34], [0.712, 5.724, 0.769], [6.195, 3.008, 10.091], [5.7, 7.378, 2.234], [0.922, 9.841, 7.445], [5.062, 4.328, 3.171], [3.394, 8.545, 4.567]], "Ta": [[0.106, 1.326, 0.989], [3.078, 1.79, 1.996]], "Ti": [[9.331, 1.484, 4.643], [5.907, 2.844, 3.986], [9.75, 4.827, 9.799], [0.318, 1.077, 7.794], [2.436, 5.028, 0.358], [8.475, 3.625, 6.494], [8.462, 9.543, 9.899], [5.527, 3.645, 1.244], [7.538, 7.522, 2.772], [0.723, 6.258, 2.565], [2.186, 9.411, 3.187], [8.423, 4.593, 2.781], [0.746, 3.953, 4.542], [2.743, 1.814, 5.235], [4.835, 0.03, 7.433], [4.319, 7.11, 1.045], [7.493, 0.436, 2.495], [3.464, 4.964, 3.965], [7.096, 6.454, 10.344], [4.956, 8.71, 3.501]]}}, "run_times": ["melt and quench on the learned potential PET-MAD-S 1.6 (with VASP's single points, to correct its pressure), 6 runs (97 to 101 atoms): 7,523 to 15,535 s each on 4 vCPUs (AMD EPYC).", "r²SCAN+rVV10 relaxation in VASP, 6 runs (97 to 101 atoms): 558 to 2,505 s each on 16 vCPUs (AMD EPYC, Intel Xeon).", "r²SCAN response to a field in VASP, 4 runs (97 to 101 atoms): 1,045 to 2,806 s each on 16 vCPUs (AMD EPYC, Intel Xeon).", "r²SCAN+rVV10 force constants in VASP, 4 runs (97 to 101 atoms): 663 to 997 s each on 16 vCPUs (AMD EPYC, Intel Xeon).", "r²SCAN+rVV10 elastic constants in VASP, 5 runs (97 to 101 atoms): 1,102 to 2,395 s each on 16 vCPUs (AMD EPYC, Intel Xeon).", "HSE06 levels in VASP, 4 runs (97 to 101 atoms): 172 to 207 s each on 16 vCPUs (AMD EPYC, Intel Xeon).", "r²SCAN optical spectrum in VASP, 4 runs (97 to 101 atoms): 664 to 835 s each on 16 vCPUs (AMD EPYC).", "r²SCAN+rVV10 elastic constants in VASP, with no result: 1,091 s on 16 vCPUs (Intel Xeon)."]}